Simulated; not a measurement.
{"formula": "Ca5Ge2As6", "space_group": "Pbam", "property": "band gap", "method": {"name": "HSE06, without phonons or spin–orbit coupling", "program": "dft", "known_error": "In our tests HSE06 closed several narrow gaps, of up to 0.3 eV, and an optical one of 0.75 eV. A zero can also be false where the real crystal has a lower symmetry."}, "caution": "The crystal's structure or ground state is in some doubt; see the notes after the results.", "values": {"band_gap_eV": 0.0}, "structure": {"cell": {"a": 11.289, "b": 13.909, "c": 4.041}, "sites": [["Ca", "2a", 0, 0, 0], ["Ca", "4g", 0.0707, 0.2492, 0], ["Ca", "4g", 0.1634, 0.5106, 0], ["Ge", "4h", 0.1785, 0.7198, 0.5], ["As", "4g", 0.1825, 0.8307, 0], ["As", "4h", 0.0108, 0.6101, 0.5], ["As", "4h", 0.1556, 0.1008, 0.5]], "relaxed_in": "r²SCAN", "starting_structure": "a calculated one from the Alexandria database"}, "ground_state": {"method": "r²SCAN", "program": "dft", "energy_above_hull_meV_per_atom": 39, "band_gap_eV": 0.0, "magnetic_order": "none"}, "notes_on_the_results": {"notes": ["The bands touch, cross or nearly do, so any gap is under 0.05 eV.", "The band edges aren't followed once the gap has closed, so how far the bands overlap or have crossed is unknown.", "The remaining notes are on the crystal's structure and ground state.", "Another structure of this formula, one built by analogy with a form of Ca₅Sn₂As₆, in space group Pbam too but with its atoms arranged differently, lies 13 meV per atom below the crystal.", "The ground state's bands, in r²SCAN, touch or overlap only slightly, and that functional can close a real gap."]}, "run_times": {"this_property": ["HSE06 single point with band energies (26 atoms, 24 k-points, bands at 3 k-points): 43 s on 32 vCPUs (AMD EPYC)."]}}